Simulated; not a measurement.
{"formula": "BaSrAgGe3", "space_group": "Fmmm", "property": "electric field gradients and quadrupole couplings", "method": {"name": "r²SCAN", "program": "dft", "known_error": "In our tests on 74 crystals, 83 quadrupole couplings of various elements lay typically 10% from the measured ones, and within 25% four times in five, though small ones can be far off."}, "notes": ["The gradients are for atoms at rest. Vzz is the tensor's principal value of largest size. A coupling is the size of eQVzz/h, for the isotope's tabulated quadrupole moment Q (Stone, IAEA, INDC(NDS)-0833, 2021). A site's number counts its element's sites in the structure's order."], "caution": "Some of these results are doubtful; see the notes after them.", "values": {"sites": {"Ba": {"Vzz_1e21_V_per_m2": 2.89, "asymmetry": 0.18, "Vzz_axis": "along c", "isotope": "137Ba", "quadrupole_coupling_size_MHz": 16.5, "highest_NQR_line_MHz": 8.28}, "Sr": {"Vzz_1e21_V_per_m2": 0.65, "asymmetry": 0.38, "isotope": "87Sr", "quadrupole_coupling_size_MHz": 4.8, "highest_NQR_line_MHz": 0.791}, "Ag": {"Vzz_1e21_V_per_m2": 12.8, "asymmetry": 0.01}, "Ge1": {"Vzz_1e21_V_per_m2": 6.13, "asymmetry": 0.34, "isotope": "73Ge", "quadrupole_coupling_size_MHz": 29.0, "highest_NQR_line_MHz": 4.79}, "Ge2": {"Vzz_1e21_V_per_m2": 6.66, "asymmetry": 0.69, "isotope": "73Ge", "quadrupole_coupling_size_MHz": 31.6, "highest_NQR_line_MHz": 5.05}}}, "structure": {"cell": {"a": 8.822, "b": 9.641, "c": 15.12}, "sites": [["Ba", "8h", 0, 0.2472, 0], ["Sr", "8f", 0.25, 0.25, 0.25], ["Ag", "8i", 0, 0, 0.332], ["Ge", "8i", 0, 0, 0.1644], ["Ge", "16n", 0.2462, 0, 0.0831]], "relaxed_in": "r²SCAN", "starting_structure": "a calculated one from the Open Quantum Materials Database"}, "ground_state": {"method": "r²SCAN", "program": "dft", "energy_above_hull_meV_per_atom": 5, "magnetic_order": "none"}, "notes_on_the_results": {"notes": ["At Sr, Ag, Ge1 and Ge2, a coarser mesh of k-points may change the gradient by up to a quarter, or by 0.04 × 10²¹ V/m² where it is small."]}, "run_times": {"this_property": ["r²SCAN single point with electric field gradients, 2 runs (12 atoms): 11 s (288 k-points) and 18 s (600 k-points) on 16 vCPUs (AMD EPYC)."]}}